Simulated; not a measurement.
{"formula": "Pb3UO6", "space_group": "Pnma", "property": "orbital make-up of the electronic states", "method": {"name": "r²SCAN, with Löwdin's projections of the states", "program": "our DFT code", "known_error": "In our tests on 61 crystals, our DFT code and VASP agreed within 0.05 eV on a centre and 1 point on a share nine times in ten, but another choice of orbitals often changes a share by 10 to 60% of itself, and typically moves a centre by 0.1 eV, or by 0.3 for an early metal's d and 0.7 for a metal's p."}, "notes": ["Our DFT code projects the states on free atoms' orbitals, made orthogonal by Löwdin's method, and our own script averages over energy, so counts and shares are approximate.", "A shell's centre is the mean energy of the middle 80% of its filled states, over all its element's atoms, and its marks are the means around their 10% and 90% points. Its count includes its share of the bonds, so a formally empty shell has one too.", "What a shell has below the lowest energy that is counted, as in the 2s bands of N, O and F, is left out, so its count can be short.", "Energies are from the valence-band top, and states are counted down to −12 eV, or −17 for Pb 6s. A shell may have gaps between its marks, so its centre is a mean and needn't be a level. Weight in a distant band can pull a mark far out, and the centre too.", "In reality the 5f states of U are much changed by spin–orbit coupling and by correlation, which are left out, so their figures are only a rough guide.", "The shares of the highest filled and the lowest empty state are means over any states that are degenerate with them. Those within 0.3 eV can differ, since a flatter band nearby can outweigh that state.", "The rest of the states lies in shells that aren't named, such as most elements' outer s, or in no orbital, as between the atoms. Most metals' empty p shells aren't projected on, so their neighbours' counts and shares take in part of that weight.", "The d shell of U is wide enough to take in part of the neighbours' states, so its weight in the filled states can be too high.", "These states are calculated without spin–orbit coupling, which would split Pb 6p.", "The remaining notes are on the crystal's structure and ground state.", "Where empty 5f levels set the gap, that in r²SCAN can be far narrower than a hybrid functional's, and we haven't tested it against measurement.", "With spin–orbit coupling a gap in r²SCAN is usually too narrow, so it needn't be nearer the real one than the gap without."], "caution": "The crystal's structure or ground state is in some doubt; see the notes after the results.", "values": {"filled_shells": {"Pb 6s": {"electrons_per_atom": 1.8, "centre_eV": -5.81, "lower_mark_eV": -7.6, "upper_mark_eV": -0.9}, "Pb 6p": {"electrons_per_atom": 1.0, "centre_eV": -2.96, "lower_mark_eV": -4.7, "upper_mark_eV": -1.0}, "U 6d": {"electrons_per_atom": 1.7, "centre_eV": -3.63, "lower_mark_eV": -5.9, "upper_mark_eV": -2.0}, "U 5f": {"electrons_per_atom": 2.5, "centre_eV": -2.13, "lower_mark_eV": -3.5, "upper_mark_eV": -0.8}, "O 2p": {"electrons_per_atom": 4.7, "centre_eV": -2.48, "lower_mark_eV": -4.8, "upper_mark_eV": -0.9}}, "shares_within_0.3_eV_of_the_valence_band_top_percent": {"O 2p": 65, "Pb 6s": 16, "U 5f": 6, "Pb 6p": 6, "U 6d": 1, "the rest": 5}, "shares_within_0.3_eV_of_the_conduction_band_bottom_percent": {"U 5f": 98, "Pb 6p": 1, "O 2p": 1}, "shares_of_the_highest_filled_state_percent": {"O 2p": 66, "Pb 6s": 17, "U 5f": 8, "Pb 6p": 4, "the rest": 5}, "shares_of_the_lowest_empty_state_percent": {"U 5f": 89, "Pb 6p": 7, "O 2p": 1, "the rest": 2}}, "structure": {"cell": {"a": 13.762, "b": 8.231, "c": 12.447}, "sites": [["Pb", "4c", 0.0028, 0.25, 0.0145], ["Pb", "4c", 0.0341, 0.25, 0.5259], ["Pb", "4c", 0.1794, 0.25, 0.7624], ["Pb", "4c", 0.3515, 0.25, 0.2314], ["Pb", "8d", 0.2315, 0.5304, 0.0059], ["U", "8d", 0.0869, 0.5022, 0.2598], ["O", "4c", 0.0391, 0.25, 0.2258], ["O", "4c", 0.2007, 0.25, 0.5851], ["O", "4c", 0.3466, 0.25, 0.415], ["O", "4c", 0.3691, 0.25, 0.7913], ["O", "8d", 0.0519, 0.0582, 0.7059], ["O", "8d", 0.0685, 0.5515, 0.0986], ["O", "8d", 0.1101, 0.0543, 0.4186], ["O", "8d", 0.2295, 0.0385, 0.2258]], "relaxed_in": "r²SCAN", "starting_structure": "a measured one from the Crystallography Open Database"}, "ground_state": {"method": "r²SCAN", "program": "our DFT code", "energy_above_hull_meV_per_atom": 0, "magnetic_order": "none"}, "notes_on_the_results": {"notes": ["The remaining notes are on the crystal's structure and ground state.", "The ground state's band edges weren't searched for again with spin–orbit coupling, so its gap with that may be too wide."]}, "run_times": {"this_property": ["Our DFT code, r²SCAN single point with density of states (80 atoms, 3×3×3 k-mesh, 140-point k-mesh for the density of states): 12 min on 16 vCPUs (Intel Xeon)."]}}